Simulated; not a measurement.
{"formula": "CeNi5In", "space_group": "P6_3/mmc", "property": "magnetic ground state among collinear orders", "method": {"name": "r²SCAN", "program": "dft", "known_error": "On compounds of Ce, Yb and the actinides in our tests, it told rightly whether a magnet has a net moment or is an antiferromagnet in 29 of 41, and gave moments to 30 of 43 that have no magnetic order. Its competing phases and elements may have used any of our builds. Put on one zero, their energies agreed within 0.13 meV per atom in nine of ten, but about one magnetic run in fifty ended in another state."}, "notes": ["The moments are spins alone, and a site's is that within a sphere whose radius is about 0.4 of its atom's shortest bond.", "A label such as Ce1 counts that element's sites, in the structure's order.", "Moments that are too large can reverse the polarisation's sign, as they do in iron.", "r²SCAN leaves the 4f electron of trivalent Ce at the Fermi level, which can make an insulator a metal. A partly filled 4f shell has several states in r²SCAN, and a calculation can end in one that is up to 0.1 eV per atom above the lowest.", "In our tests r²SCAN made most magnetic metals' net moments too large, a few by over half. A weak moment can be several times too large, and even a large one may not be real.", "The moment on Ce is the spin alone, without the orbital moment, which opposes the spin and is usually larger."], "caution": "Some of these results are doubtful; see the notes after them.", "values": {"magnetic_order": "ferrimagnetic", "kind_of_order_is_decided_in_this_method": false, "net_moment_μB_per_formula_unit": 0.67, "magnetisation_T": 0.078, "site_moments_μB": {"Ce1": -0.62, "Ce2": -0.34, "Ni1": 0.33, "Ni2": 0.32, "Ni3": 0.17, "Ni4": 0.32}, "spin_polarisation_at_fermi_level_percent": -46, "list_of_orders": [{"order": "the ground state's order (spins opposed in none of the Ni3–Ni4 pairs at 4.54 Å, none of the Ce1–Ce1 pairs at 4.85 Å, none of the Ce1–Ce2 pairs at 5.65 Å and all of the Ce2–Ni1 pairs at 2.80 Å)", "energy_meV_per_magnetic_atom": -1.5}, {"order": "spins opposed in none of the Ni3–Ni4 pairs at 4.54 Å, none of the Ce1–Ce1 pairs at 4.85 Å, half of the Ce1–Ce2 pairs at 5.65 Å and all of the Ce2–Ni1 pairs at 2.80 Å (0.3 μB on only 9/10 of the Ni)", "energy_meV_per_magnetic_atom": -0.8}, {"order": "spins opposed in all of the Ni3–Ni4 pairs at 4.54 Å, none of the Ce1–Ce1 pairs at 4.85 Å, half of the Ce1–Ce2 pairs at 5.65 Å and all of the Ce2–Ni1 pairs at 2.80 Å (0.3 μB on only 9/10 of the Ni)", "energy_meV_per_magnetic_atom": -0.7}, {"order": "parallel spins on Ce1, Ni1, Ni2 and Ni4 with Ce2 opposed (0.4 μB on Ce and 0.3 μB on only 4/5 of the Ni)", "energy_meV_per_magnetic_atom": 0}]}, "structure": {"cell": {"a": 4.846, "c": 19.646}, "sites": [["Ce", "2a", 0, 0, 0], ["Ce", "2c", "1/3", "2/3", 0.25], ["Ni", "2b", 0, 0, 0.25], ["Ni", "2d", "1/3", "2/3", 0.75], ["Ni", "4f", "1/3", "2/3", 0.5471], ["Ni", "12k", 0.166, 0.332, 0.648], ["In", "4f", "1/3", "2/3", 0.0856]], "relaxed_in": "r²SCAN", "starting_structure": "a calculated one from the Open Quantum Materials Database"}, "ground_state": {"method": "r²SCAN", "program": "dft", "energy_above_hull_meV_per_atom": 0}, "notes_on_the_results": {"notes": ["By their coarse meshes of k-points, the list's energies can be several meV off.", "The polarisation is averaged over about 0.1 eV, and is negative since it favours the minority spin.", "The magnetic order is undecided, since the lowest states are too close to rank with confidence. One of them has opposed spins and no net moment, and the values are for another. Spins are parallel out to 2.45 Å, and opposed in all of the Ce2–Ni1 pairs at 2.80 Å and in all of the Ce2–Ni2 pairs at 2.80 Å. That leaves out the Ni atoms with smaller moments. DFT often gives a metal weak moments that the real one lacks, so this one's may not be real.", "This is the lowest state found from 84 collinear starts. The list's distances and energies, per magnetic atom, are from rougher runs with fewer k-points, on the structure relaxed from parallel spins. With the full k-points, and relaxed only where that promised a gain, this state lies 1.3 meV per magnetic atom below the state whose large Ce and Ni spins are parallel. Relaxing this order promised next to no gain, so its structure is the one to which the parallel start relaxed. The list leaves out further states, from +3.9 up. The atoms that count as magnetic here are all of the Ce and 4/5 of the Ni."]}}